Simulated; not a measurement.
{"formula": "CH4LiO3P", "space_group": "P2_1/c", "property": "Seebeck coefficient against doping and temperature", "of": {"carriers": "electrons"}, "method": {"name": "Boltzmann equation at a constant relaxation time, on r²SCAN's bands with spin–orbit coupling and without rVV10", "program": "The DFT code and BoltzTraP2 26.3.1", "known_error": "In our only tests with gaps over 1 eV in r²SCAN, on three oxides and TiCoSb, whose gaps reach 2.2 eV, it fell short of all 14 measured coefficients, typically by a third. Our checks add no k-points between the lines that a note describes, so a value can occasionally be off by several times what they show, above all where many bands cross near an edge, as in a supercell."}, "notes": ["Each mass is that of one parabolic band with as many electrons and the same conductivity or Seebeck coefficient.", "The values without an axis are for grains of all orientations side by side. In so low a symmetry the axes are the conductivity's principal ones, which are found anew at each doping and temperature.", "While one sign of carrier conducts, the coefficient depends on how the relaxation time changes with energy, and not on its length. The second set of values has scattering in proportion to the density of states, which in doped crystals missed measurements by more, nearly always falling short, and sometimes had the wrong sign.", "The highest power factor is sought among the dopings of 10¹⁷ to 10²¹ per cm³ that give the coefficient the carriers' own sign, and leave the Fermi level within 0.5 eV of the gap.", "Doping only moves the Fermi level in the static crystal's bands, which is crude at 10²¹ per cm³. Phonon drag and polarons are left out, and whether the crystal can be so doped or so heated isn't calculated.", "The remaining notes are on the crystal's structure and ground state.", "The gap in r²SCAN+rVV10 is typically 20 to 30% too narrow, by our tests."], "structure": {"cell": {"a": 9.185, "b": 4.577, "c": 9.256, "beta": 96.82}, "sites": [["Li", "4e", 0.0062, 0.0949, 0.1405], ["H", "4e", 0.2244, 0.6734, 0.538], ["H", "4e", 0.3368, 0.1298, 0.7691], ["H", "4e", 0.4085, 0.0107, 0.2973], ["H", "4e", 0.4489, 0.221, 0.9339], ["C", "4e", 0.3648, 0.1995, 0.35], ["P", "4e", 0.2044, 0.0953, 0.429], ["O", "4e", 0.0962, 0.5586, 0.8189], ["O", "4e", 0.1415, 0.1329, 0.9945], ["O", "4e", 0.2595, 0.6219, 0.057]], "relaxed_in": "r²SCAN+rVV10", "starting_structure": "a measured one from the Crystallography Open Database"}, "values": {"net_doping_per_cm3": [1e+18, 1e+19, 1e+20, 1e+21], "seebeck_coefficient_microvolt_per_K": {"300 K": [-431, -238, -83, null], "600 K": [-521, -325, -145, null], "900 K": [-574, -376, -188, -46]}, "seebeck_coefficient_with_scattering_by_density_of_states_microvolt_per_K": {"300 K": [-386, -196, -54, null], "600 K": [-472, -277, -103, null], "900 K": [-522, -326, -141, -23]}, "seebeck_coefficient_by_axis_microvolt_per_K": {"best conducting": {"300 K": [-432, -239, -84, null], "600 K": [-524, -327, -148, null], "900 K": [-579, -382, -194, -60]}, "second": {"300 K": [-431, null, -83, null], "600 K": [-522, -326, -146, null], "900 K": [-576, -379, -192, -50]}, "third": {"300 K": [-430, -237, -81, null], "600 K": [-518, -321, -139, null], "900 K": [-564, -366, -175, -3]}}, "conductivity_over_relaxation_time_1e18_per_ohm_m_s": {"300 K": [0.045, 0.45, 4.3, null], "600 K": [0.043, 0.43, 4.2, null], "900 K": [0.041, 0.41, 4.0, 29]}, "conductivity_over_relaxation_time_by_axis_1e18_per_ohm_m_s": {"best conducting": {"300 K": [0.049, 0.49, 4.8, null], "600 K": [0.048, 0.48, 4.7, null], "900 K": [0.047, 0.46, 4.6, 39]}, "second": {"300 K": [0.044, null, 4.2, null], "600 K": [0.043, 0.42, 4.1, null], "900 K": [0.041, 0.41, 4.0, 32]}, "third": {"300 K": [0.041, 0.41, 3.9, null], "600 K": [0.039, 0.39, 3.7, null], "900 K": [0.036, 0.36, 3.4, 16]}}, "fermi_level_above_the_conduction_band_bottom_eV": {"300 K": [-0.06, 0.0, 0.12, null], "600 K": [-0.18, -0.06, 0.1, null], "900 K": [-0.33, -0.14, 0.07, 0.49]}, "conductivity_mass_in_electron_masses": {"300 K": [0.63, 0.63, 0.66, null], "600 K": [0.65, 0.66, 0.68, null], "900 K": [0.68, 0.69, 0.71, 0.98]}, "seebeck_mass_in_electron_masses": {"300 K": [0.62, 0.62, 0.62, null], "600 K": [0.62, 0.62, 0.63, null], "900 K": [0.62, 0.62, 0.62, 0.52]}, "highest_power_factor_over_relaxation_time_1e10_W_per_m_K2_s": {"300 K": 3.2, "600 K": 8.7, "900 K": 15}, "doping_at_that_power_factor_per_cm3": {"300 K": 4e+19, "600 K": 1e+20, "900 K": 2e+20}, "seebeck_coefficient_at_that_power_factor_microvolt_per_K": {"300 K": -133, "600 K": -137, "900 K": -149}, "gap_of_these_bands_eV": 6.46}, "ground_state": {"method": "r²SCAN+rVV10", "program": "dft", "energy_above_hull_meV_per_atom": 27, "magnetic_order": "none"}, "notes_on_the_results": {"notes": ["The bands have a gap of 6.46 eV, against a gap of 6.46 eV without spin–orbit coupling. Without spin–orbit coupling the ground state has a narrower gap, of 6.36 eV, but these bands' own was kept.", "Within 0.3 eV of their bottom, the conduction bands have minima at Γ (one valley).", "The sums count the calculated bands' states within 1.2 eV of the band edges, with BoltzTraP2's limit on the Fermi function's argument (fd._FD_XMAX) set to 60. For the second set, our script finds the mean squared velocity at each energy in bins of 0.005 meV, on up to eight randomly shifted k-meshes.", "BoltzTraP2 interpolated the bands from 404 k-points that symmetry leaves distinct, and misses further points near the edges by about 2 meV. The crystal's lattice planes lie up to 9.2 Å apart, so each k-point near a band edge was put on a line of 12 across the zone, at right angles to those planes. As a check, the sums were repeated with lines of half as many, and with a Fourier series that is smoother from one line to the next, each time with other random shifts. That changes the given tables of Seebeck coefficients and conductivities by 5% or less, with a coefficient's size taken as at least 86 μV/K and at most 500. Any that it changes by over 5%, or doesn't give, is null, as is an axis's coefficient wherever its conductivity is. So is any mass or power factor that rests on one, or itself changes by over 10%, or whose best doping isn't settled.", "A Seebeck coefficient is also null where the Fermi level would lie over 0.5 eV beyond the gap, which wasn't calculated."]}, "run_times": {"this_property": ["r²SCAN single point (40 atoms, 24 k-points): 15 s on 4 vCPUs (AMD EPYC).", "r²SCAN single point (40 atoms, 96 k-points): 13 s on 16 vCPUs (AMD EPYC).", "r²SCAN single point with band energies, 3 runs (40 atoms, 24 k-points): from 9 s (bands at 27 k-points) to 17 s (bands at 84 k-points) on 16 vCPUs (AMD EPYC), summing to 38 s.", "r²SCAN+SOC single point with band energies, 3 runs (40 atoms, 24 k-points): from 29 s (bands at 35 k-points) to 70 s (bands at 121 k-points) on 16 vCPUs, summing to 2.2 min.", "r²SCAN+SOC single point with band energies, 2 runs (40 atoms, 24 k-points, bands at 140 k-points): 68 s to 2.6 min each on 16 vCPUs (Intel Xeon).", "BoltzTraP2, band interpolation and Boltzmann transport, 3 runs (40 atoms, 18 bands): from 15 s to 29 s (both of those: 404 irreducible k-points) on 4 vCPUs (AMD EPYC), summing to 64 s.", "BoltzTraP2, band interpolation and search for valleys (40 atoms, 18 bands, 130 irreducible k-points): 3 s on 4 vCPUs (AMD EPYC).", "Together these used 1.9 vCPU-hours."]}}